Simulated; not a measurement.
{"formula": "ZnMo2O7", "space_group": "P2_1", "property": "relaxed structure and formation energy", "method": {"name": "r²SCAN", "program": "dft", "known_error": "On oxides and halides in our tests, it missed measured formation enthalpies by 0.07 eV per atom and volumes by 1% on average. Its competing phases and elements may have used one too. Put on one zero, their energies agreed within 0.13 meV per atom in nine of ten, but about one magnetic run in fifty ended in another state."}, "notes": ["The hull is built from a list of measured and predicted phases of these elements, in the same method. Most of those were relaxed by a learned potential and then loosely by DFT, which in a few left the potential's cell as it was.", "In our tests the cohesive energies of 22 transition metals missed by 0.4 eV per atom on average, and a compound carries its elements' errors in proportion.", "A label such as Mo1 counts that element's sites, in the structure's order.", "The formation energy is relative to hcp Zn, bcc Mo and O₂ molecules.", "In a wide-gap oxide of Ti, V, Nb, Ta, Mo or W, the gap in r²SCAN is typically 0 to 15% below the measured edge of absorption, by our tests."], "caution": "Some of these results are doubtful; see the notes after them.", "structure": {"cell": {"a": 5.778, "b": 6.859, "c": 8.021, "beta": 109.59}, "sites": [["Zn", "2a", -0.1157, 0, 0.1164], ["Mo", "2a", 0.0175, 0.5234, 0.289], ["Mo", "2a", 0.5367, 0.4662, 0.714], ["O", "2a", 0.02, 0.4342, 0.0816], ["O", "2a", 0.1997, 0.0982, 0.2811], ["O", "2a", 0.1888, 0.8834, 0.6582], ["O", "2a", 0.1098, 0.2589, 0.7372], ["O", "2a", 0.304, 0.491, 0.4921], ["O", "2a", 0.3637, 0.7299, 0.2418], ["O", "2a", 0.4374, 0.5592, 0.8848]], "relaxed_in": "r²SCAN", "before_relaxation": {"source": "a calculated one from the Materials Project", "space_group": "P2_1", "cell": {"a": 6.383, "b": 7.897, "c": 7.97, "beta": 105.68}, "sites": [["Zn", "2a", 0.0753, 0, 0.1608], ["Mo", "2a", 0.0775, 0.44, 0.2995], ["Mo", "2a", 0.384, 0.5026, 0.7273], ["O", "2a", 0.0515, 0.5321, 0.0896], ["O", "2a", 0.1316, 0.2176, 0.2888], ["O", "2a", 0.1641, 0.9622, 0.647], ["O", "2a", 0.1647, 0.3839, 0.7723], ["O", "2a", 0.298, 0.5479, 0.4816], ["O", "2a", 0.3605, 0.8912, 0.2155], ["O", "2a", 0.4137, 0.6871, 0.8454]]}}, "values": {"formation_energy_eV_per_atom": -1.947, "energy_above_hull_meV_per_atom": 70, "cohesive_energy_eV_per_atom": 5.21, "band_gap_eV": 3.74, "gap_is_direct": false, "least_direct_gap_eV": 3.82, "density_g_per_cm3": 4.09, "volume_Å3_per_atom": 14.98, "magnetic_order": "none", "dimensions_of_bonding": 3, "is_polar": true, "nearest_neighbours_Å": {"Mo–O": 1.69, "Zn–O": 1.9}, "neighbours": {"Zn": "4 O (2 at 1.90, 1 at 1.98 and 1 at 2.02 Å) [ZnO₄, with angles of 90 to 128°]", "Mo1 and Mo2": "4 O at 1.69 to 1.91 Å [MoO₄, with angles of 102 to 119°]", "O1, O2, O4 and O7": "1 Mo at 1.76 to 1.78 Å and 1 Zn at 1.90 to 2.02 Å (Mo–O–Zn 116 to 143°)", "O3 and O6": "1 Mo at 1.69 to 1.72 Å", "O5": "2 Mo at 1.84 and 1.91 Å (168° apart)"}, "shortest_distances_of_other_pairs_Å": {"Zn–Mo": 3.17, "Mo–Mo": 3.73}, "lowest_mixture_of_other_formulas": [{"formula": "ZnMoO4", "space_group": "P2/c", "share_of_atoms": 0.6, "formation_energy_eV_per_atom": -1.983, "structure_is_from": "the Materials Project"}, {"formula": "MoO3", "space_group": "P2_1/c", "share_of_atoms": 0.4, "formation_energy_eV_per_atom": -2.069, "structure_is_from": "the Materials Project"}], "energy_above_that_mixture_meV_per_atom": 70}, "notes_on_the_results": {"notes": ["DFT reaches this structure both by itself and after a learned potential has taken the relaxation's first steps. No distortion of lower symmetry was looked for, except any that an order of spins or orbitals brings, so the crystal may be unstable against one.", "The crystal's relaxation moved far from the starting structure.", "Through its 4 O, Zn shares corners with 4 Mo. Through its 4 O, each Mo shares corners with 2 Zn and 1 Mo (Mo–O–Mo 168°).", "The ZnMoO₄ in the mixture lies 2 meV per atom below a measured form, which is in space group P-1 (COD 1528282).", "The MoO₃ in the mixture lies 28 meV per atom below a measured form, which is in space group Pnma (COD 9014987).", "No moments survive from a start with parallel spins.", "The band gap is indirect, from Γ to a point near k = (0.42, 0.33, 0.03). The least direct gap lies at a point near k = (0.18, 0.12, 0.15). Here k is in the reciprocal axes of the conventional cell."]}, "run_times": {"relaxation_and_ground_state": ["The learned potential PET-MAD, first guess at the structure, which DFT may not use (20 atoms): 26 s on 4 vCPUs (AMD EPYC).", "r²SCAN single point, 2 runs (20 atoms, spin-polarised): 27 s (24 k-points) and 31 s (36 k-points) on 4 vCPUs (AMD EPYC).", "r²SCAN single point (20 atoms, 150 k-points): 12 s on 16 vCPUs (AMD EPYC).", "r²SCAN relaxation, 3 runs (20 atoms): from 9 s (24 k-points, 3 steps) to 21 s (20 k-points, 14 steps) on 16 vCPUs (AMD EPYC), summing to 42 s.", "r²SCAN single point with band energies, 2 runs (20 atoms, 36 k-points): 11 s (bands at 30 k-points) and 26 s (bands at 99 k-points) on 16 vCPUs (AMD EPYC).", "r²SCAN single point with band energies (20 atoms, 36 k-points, bands at 24 k-points): 27 s on 4 vCPUs (AMD EPYC).", "Together these used 32 vCPU-minutes."]}}